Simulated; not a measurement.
{"formula": "Bi2Te3", "space_group": "R-3m", "property": "a dopant's or impurity's charge states, levels and formation energy", "of": {"defect": "Ir on Bi's site"}, "series": ["Guests on Bi's site in Bi2Te3 (R-3m)", "Ir on Bi's site in different crystals"], "results": {"r²SCAN+rVV10": {"method": {"name": "r²SCAN+rVV10 supercell at one k-point, searched from several starting structures in PBEsol, corrected for its size, and set against HSE06's band edges, with the energies of the states that are stable or nearly so from a larger supercell of 95 atoms at four k-points", "program": "VASP 6.6.1 for the supercells and the alignment of the band edges, and our DFT code for the host's permittivities, gap in HSE06 and competing phases, with our own scripts for the search, the relaxations and the size correction", "known_error": "As it's run here, against 33 measured levels of 4d and 5d metals on a site (21 in Si or Ge), this method was 0.18 eV off on average, or 14% of the gap (35% at worst), and mostly too high, where guessing mid-gap is 26% off. Any that it didn't find in the gap (5) count as at its edge. That passed our mark. For impurities of all sorts it missed our pass mark in Ge, since it lacked over a fifth of the levels and it often mistook the change from one guest to another: 29 levels were 24% of the gap off on average, and mostly too high. The tests of the method as it's run here weren't blind: the calculation, and our rules for which values count, were refined after results on those cases had been seen, though nothing was fitted to them. Formation energies were checked only for 8 interstitial 3d metals in Si, and were 0.43 eV (16%) from measured ones on average, and mostly too low.", "formation_energies": "They are VASP's, all raised by 0.05 eV, which is our DFT code's difference from it on single points at a charge of 0, each with its own elements. That is because VASP's PAW files here are lighter."}, "values": {"host_band_gap_in_HSE06_eV": 0.84, "stable_charges": [0], "transition_levels": [], "formation_energy_with_fermi_level_at_valence_band_top_eV": {"+1": 1.38, "0": 1.12, "-2": 3.57}, "formation_energy_with_fermi_level_in_mid_gap_eV": 1.12, "growth_for_these_energies": {"favours_the_defect": "most", "chemical_potentials_from_elements_at_0_K_eV": {"Ir": -0.38, "Bi": -0.19}, "in_equilibrium_with": ["solid BiIrTe from the Materials Project", "solid IrTe₂ from the Materials Project"]}}, "bader_charges": {"method": "Bader's partition of r²SCAN+rVV10's density in our DFT code, on VASP's structures and spins, in units of e. They are usually much smaller than formal charges.", "by_the_cell's_charge": {"0": {"guest": -0.2, "atom_that_it_replaces": 0.74, "nearest_neighbours": [{"element": "Te", "count": 6, "mean_charge": -0.35, "in_the_perfect_crystal": -0.54}]}}}, "second_code": {"method": "Our DFT code repeated the stable states in r²SCAN+rVV10 as single points on VASP's structures and spins, with its own PAW files and its own energies of the elements. It then searched each for a lower electronic state, with the spin free and the atoms held. The structures, the band edges, any change in a larger supercell and any hydrogen-like estimate are taken from the first calculation, so those aren't checked.", "formation_energy_from_the_elements_in_mid_gap": {"VASP_eV": 0.89, "dft_eV": 0.93, "difference_as_percent": 5.4}, "search_by_charge": {"0": "It found no state more than 0.05 eV lower."}}}, "HSE06": {"method": {"name": "HSE06 supercell at one k-point, with the atoms relaxed from where r²SCAN+rVV10 left them after a search in PBEsol, and corrected for its size, with r²SCAN+rVV10's changes of energy in a larger supercell of 95 atoms at four k-points", "program": "Our DFT code, after the semilocal runs in VASP 6.6.1, with our own scripts for the search, the relaxations and the size correction", "known_error": "As it's run here, against 33 measured levels of 4d and 5d metals on a site (21 in Si or Ge), this method was 0.12 eV off on average, or 10% of the gap (32% at worst), and mostly too high, where guessing mid-gap is 26% off. Any that it didn't find in the gap (6) count as at its edge. That passed our mark. For impurities of all sorts it missed our pass mark in Ge, since it lacked over a fifth of the levels and it often mistook the change from one guest to another: 30 levels were 24% of the gap off on average, and mostly too high. The tests of the method as it's run here weren't blind: the calculation, and our rules for which values count, were refined after results on those cases had been seen, though nothing was fitted to them."}, "values": {"host_band_gap_eV": 0.86, "stable_charges": [0], "transition_levels": []}}, "DD-RSH-CAM": {"method": {"name": "DD-RSH-CAM supercell at one k-point, with the atoms relaxed from where r²SCAN+rVV10 left them after a search in PBEsol, and corrected for its size, with r²SCAN+rVV10's changes of energy in a larger supercell of 95 atoms at four k-points", "program": "Our DFT code, after the semilocal runs in VASP 6.6.1, with our own scripts for the search, the relaxations and the size correction", "known_error": "As it's run here, against 31 measured levels of 4d and 5d metals on a site (21 in Si or Ge), this method was 0.17 eV off on average, or 13% of the gap (32% at worst), and mostly too high, where guessing mid-gap is 25% off. Any that it didn't find in the gap (6) count as at its edge. That passed our mark. It gave no value for 2 more. For impurities of all sorts it missed our pass mark in Ge, since it lacked over a fifth of the levels and it often mistook the change from one guest to another: 30 levels were 23% of the gap off on average, and mostly too high. The tests of the method as it's run here weren't blind: the calculation, and our rules for which values count, were refined after results on those cases had been seen, though nothing was fitted to them."}, "values": {"host_band_gap_eV": 0.7, "stable_charges": [0], "transition_levels": []}}}, "agreement": "The functionals r²SCAN+rVV10, HSE06 and DD-RSH-CAM agree that this defect stays neutral, with no donor or acceptor level. These results aren't independent: the hybrids start from r²SCAN+rVV10's structures and spins, or from each other's, and try no other charge, and r²SCAN+rVV10 takes HSE06's band edges.", "formation_energy_from_the_elements_in_mid_gap": {"about": "The guest comes from its element at 0 K, and any atom that it replaces returns to its own, so no compound limits their chemical potentials. The Fermi level is in the middle of HSE06's gap, and each method has its own lowest charge there. The elements have r²SCAN's structures and magnetic orders in each method, but for weak moments and moves worth under 0.05 eV, and any change that r²SCAN found in a larger supercell is added in each. Unless it's noted otherwise, the r²SCAN and rev-vdW-DF2 values are VASP's, shifted by our DFT code's difference from it on single points in r²SCAN. The HSE06 value comes from the same code and supercells as its levels, with no dispersion forces. The rev-vdW-DF2 value comes from single points in VASP on r²SCAN's structures and spins, at each charge within 0.5 eV of the lowest in r²SCAN. HSE06's and rev-vdW-DF2's formation energies haven't been checked against measurements. HSE06's value rests on elemental Ir, and a hybrid is poorly suited to a metal with partly filled d bands.", "r²SCAN+rVV10": {"program": "VASP, shifted towards our DFT code", "charge": 0, "energy_eV": 0.93}, "HSE06": {"program": "our DFT code", "charge": 0, "energy_eV": 0.36, "by_charge_with_fermi_level_at_valence_band_top_eV": {"0": 0.36}}, "rev-vdW-DF2": {"program": "VASP, shifted towards our DFT code", "charge": 0, "energy_eV": 1.07}, "agreement": {"on_the_sign": "they agree", "spread_eV": 0.71, "spread_as_percent_of_the_mean_size": 90}}, "explaining_quantities": {"about": "These are for the first supercell, and the charges that came out stable, except those whose energy is only an estimate. Each functional relaxes from the last one's structure, and stops once it's predicted to gain under 8 meV more (16 in r²SCAN, after its first step), so distances may be a few hundredths of an Å off its own minimum, or still the last one's. One k-point can split bonds that should be equal, by as much as 6% for a soft centre in a narrow gap, and so a splitting of that size doesn't show a real distortion. A guest's move off its site may be false too. Orbitals are Kohn–Sham ones at the supercell's one k-point, which misses the band edges, and count from that functional's own valence-band top with no correction for the cell's charge, so they aren't transition levels. The nearest atoms needn't all be bonded.", "host_band_edges_on_r²SCAN+rVV10's_structure_with_the_mean_potentials_aligned": {"r²SCAN+rVV10": {"valence_band_top_eV": 0.0, "conduction_band_bottom_eV": 0.66}, "HSE06": {"valence_band_top_eV": -0.18, "conduction_band_bottom_eV": 0.66}}, "host_static_permittivity_in_r²SCAN_principal_values": [23.5, 102.9, 102.9], "r²SCAN+rVV10": {"moments_and_shares": "within VASP's atomic spheres", "nearest_atoms_of_the_replaced_atom_Å": {"Te": [3.05, 3.08, 3.11, 3.25, 3.27, 3.28]}, "by_charge": {"0": {"nearest_atoms_Å": {"Te": [2.7, 2.7, 2.72, 2.74, 2.75, 2.76]}, "guest_off_its_site_Å": 0.31, "largest_move_of_a_host_atom_Å": 0.58, "the_cell's_moment_μB": 0, "highest_filled_orbital": {"eV": -0.18, "percent_on_the_guest": 11}, "lowest_empty_orbital": {"eV": 0.93, "percent_on_the_guest": 21}}}}, "HSE06": {"moments_and_shares": "Hirshfeld's and Voronoi's, in our DFT code", "nearest_atoms_of_the_replaced_atom_Å": {"Te": [3.05, 3.07, 3.09, 3.25, 3.27, 3.27]}, "by_charge": {"0": {"nearest_atoms_Å": {"Te": [2.68, 2.68, 2.7, 2.71, 2.72, 2.73]}, "guest_off_its_site_Å": 0.33, "largest_move_of_a_host_atom_Å": 0.6, "the_cell's_moment_μB": 0, "highest_filled_orbital": {"eV": -0.18, "percent_on_the_guest": 4}, "lowest_empty_orbital": {"eV": 1.28, "percent_on_the_guest": 9}}}}, "DD-RSH-CAM": {"moments_and_shares": "Hirshfeld's and Voronoi's, in our DFT code", "nearest_atoms_of_the_replaced_atom_Å": {"Te": [3.05, 3.08, 3.11, 3.25, 3.27, 3.28]}, "by_charge": {"0": {"nearest_atoms_Å": {"Te": [2.68, 2.68, 2.7, 2.72, 2.73, 2.74]}, "guest_off_its_site_Å": 0.32, "largest_move_of_a_host_atom_Å": 0.62, "the_cell's_moment_μB": 0, "highest_filled_orbital": {"eV": -0.23, "percent_on_the_guest": 3}, "lowest_empty_orbital": {"eV": 1.08, "percent_on_the_guest": 10}}}}}, "structure": {"host": {"relaxed_in": "r²SCAN+rVV10", "relaxed_by": "our DFT code", "cell": {"a": 4.395, "c": 31.38}, "sites": [["Bi", "6c", 0, 0, 0.3984], ["Te", "3a", 0, 0, 0], ["Te", "6c", 0, 0, 0.2137]], "starting_structure": "a measured one from the Crystallography Open Database"}, "defect_in_r²SCAN+rVV10": {"supercell_vectors_Å": [[-10.987, 3.806, 0.0], [-2.197, 6.344, -10.46], [-2.197, -8.881, -10.46]], "the_16_nearest_atoms_from_the_guest_by_charge_Å": {"0": [["Te", -1.84, -1.07, 1.66], ["Te", 1.86, -1.05, 1.66], ["Te", 0.0, 2.13, 1.68], ["Te", -1.92, 1.14, -1.59], ["Te", 1.95, 1.17, -1.55], ["Te", 0.01, -2.25, -1.6], ["Bi", -4.34, 0.04, 0.27], ["Bi", -2.15, -3.78, 0.27], ["Bi", 2.21, -3.76, 0.26], ["Bi", 4.37, 0.04, 0.27], ["Bi", -2.2, 3.78, 0.3], ["Bi", 2.21, 3.8, 0.29], ["Bi", -2.16, -1.22, -3.82], ["Bi", 2.22, -1.24, -3.8], ["Bi", 0.02, 2.58, -3.8], ["Te", -4.37, -2.52, -1.78]]}}}, "notes": {"on all the methods": ["Charges from +2 to −2 were calculated, in a supercell of 50 atoms whose images lie 11.6 Å apart. There, at one mean-value k-point, away from Γ, VASP relaxed 54 defect structures with PBEsol, and then, with r²SCAN+rVV10, the best at each charge that the defect held. A relaxation stops, often at its first step in the second functional, once it is predicted to gain under 4 meV more in the first or 8 meV in the second (16 after its first step), and that gain is counted. One that runs out of steps may have up to 50 meV left. The size correction (after Kumagai and Oba) uses a static permittivity of 23 to 103 by axis. Of the structures in PBEsol, 20 began from random distortions, at charges of +1, 0 and −2, and four of these came to no usable end. Where PBEsol left other forms near the best there, the lowest few were relaxed in r²SCAN+rVV10 too. That stage found no clearly lower state that is counted.", "An electron that might trap itself beside it wasn't sought.", "Only the nearest neighbours are listed, so longer bonds may be left out.", "Every value leaves out spin–orbit coupling, which in r²SCAN+rVV10 narrows the host's gap by 0.60 eV (88%). It is strong in the 5d shell of Ir, so any level or spin that involves that shell is less sure.", "The host was relaxed with its symmetry kept. On a coarser k-mesh that both codes took, VASP's gap with the supercell's PAW files differs from our DFT code's in HSE06 by −0.060 eV (−7.1%), and in DD-RSH-CAM by −0.023 eV (−3.4%). The conduction-band bottom is set by our DFT code's gap, so depths below it from VASP's cells would change by as much against VASP's own.", "DD-RSH-CAM's share of exact exchange comes from the electronic permittivity in r²SCAN, and wasn't made self-consistent. Fitted to the screening in the random-phase approximation on r²SCAN's bands, its inverse range is 1.16 Å⁻¹.", "Spin–orbit coupling closes the host's gap in r²SCAN, or nearly does, and may invert its bands, so that gap's change may understate how far the edges move.", "The search can still miss a lower structure. In 91 settled defects of a random sample, twelve further random starting structures at each charge that they held lowered the least energy at some Fermi level by over 0.1 eV in 11, in r²SCAN's first supercell. The median of those falls was 0.4 eV (17% of the gap), and the largest 1.9 eV. Counting unstable charges too, 27 of 424 states fell by over 0.1 eV. This record's values include no such further random structures.", "To scale any error here, 0.1 eV is 12% of this crystal's gap in HSE06. The tests and other runs of ours that the methods' notes cite mostly used earlier builds of the programs."], "on r²SCAN+rVV10": ["Aligned by the mean electrostatic potential, HSE06's valence-band top lies 0.18 eV below r²SCAN+rVV10's, and its conduction-band bottom level with r²SCAN+rVV10's, whose gap is 0.66 eV with the supercell's settings. Unless it is said below, a deep level stays put while those edges move, so its depth changes by that edge's shift.", "With r²SCAN+rVV10, VASP also relaxed the states that are stable or nearly so in a larger supercell, of 95 atoms whose images lie 15.2 Å apart, and corrected them likewise. That changed their energies by −0.24 eV at +1, −0.34 eV at 0 and +0.14 eV at −2. In that cell they and the perfect crystal were last relaxed with four k-points in place of one, which by itself changed their energies by up to 0.24 eV, except that a state with a trapped or a widely spread carrier kept one, and takes that change from a state without it. The results include those changes, while the structures are the first cell's. Any other charge takes the change of the nearest one that was repeated. Counting from the valence-band top, the first cell alone gave no level in the gap. A still larger cell might move the formation energy by up to as much again, either way.", "The defect is neutral at every Fermi level, with no level in the gap. No positive state was found to be stable in the gap (though the crossing (+1/0) lies only 0.26 eV inside the valence band). No negative state was found to be stable in the gap (though the crossing (0/−2) lies only 0.38 eV inside the conduction band).", "At a charge of 0, it has 6 Te at 2.70 to 2.76 Å, where Bi had 6 Te at 3.06 to 3.26 Å, and lies 0.3 Å off the site.", "At a charge of −2 it or the atoms near it can rearrange, but the best such structure that was found misses being stable by 0.77 eV where it comes nearest: it has 6 Te at 2.69 to 2.77 Å, where Bi had 6 Te at 3.06 to 3.26 Å.", "Where Ir has a partly filled d or f shell, its levels are less sure, since r²SCAN misplaces such a shell.", "At a charge of +1, where it isn't stable, the last carriers may be the band's own, which only so small a cell holds near the defect.", "The chemical potentials rest on energies at 0 K in r²SCAN+rVV10, by our DFT code, of the elements, the host and any competing phases, each relaxed within its symmetry and searched for lower magnetic states in small cells. Those phases were picked from lists of known and predicted crystals by earlier calculations and learned potentials' estimates, so one may have been missed. Unmeasured cells that seem to be only the host with a little of the guest weren't counted.", "The potentials depend on a compound of which our lists have no measured structure. If it isn't really so stable, the defect would usually cost less."], "on HSE06": ["Our DFT code then relaxed the perfect cell and three of the defect's structures in HSE06, on the same lattice but without dispersion forces. The perfect cell's atoms moved by up to 0.03 Å, which gained 0.03 eV, and the defect's structures were given the same moves beforehand. The valence-band top and the gap of 0.86 eV are HSE06's by our DFT code for the crystal's own cell, whose atoms were relaxed likewise, but on a k-mesh and with its symmetry kept. That widened the gap by 0.02 eV.", "At each structure's end our DFT code searched for a lower electronic state, with the net spin free. The atoms were held in that search, so it can miss a state that is lower only once they have moved. For the states that count it found none more than 0.03 eV lower.", "With r²SCAN+rVV10, VASP also relaxed the states that are stable or nearly so in a larger supercell, of 95 atoms whose images lie 15.2 Å apart, and corrected them likewise. That changed their energies by −0.24 eV at +1, −0.34 eV at 0 and +0.14 eV at −2. In that cell they and the perfect crystal were last relaxed with four k-points in place of one, which by itself changed their energies by up to 0.24 eV, except that a state with a trapped or a widely spread carrier kept one, and takes that change from a state without it. HSE06 wasn't run in that cell, and its energies at those charges are given the same changes. Any other charge takes the change of the nearest one that was repeated.", "The defect is neutral at every Fermi level, with no level found in the gap. No positive state was found to be stable in the gap (though the crossing (+1/0) lies only 0.19 eV inside the valence band). No negative state was found to be stable in the gap (though the crossing (0/−2) lies only 0.41 eV inside the conduction band).", "Counting from the valence-band top, the study from r²SCAN+rVV10's energies, in HSE06's gap of 0.84 eV on r²SCAN's structure, has no level in the gap.", "At a charge of 0, it has 6 Te at 2.68 to 2.73 Å, where Bi had 6 Te at 3.05 to 3.25 Å, and lies 0.3 Å off the site.", "The defect's own relaxation in HSE06 gained 0.03 eV at +1, 0.03 eV at 0 and 0.03 eV at −2.", "Where Ir has a partly filled d or f shell, its levels are less sure, since its starting structures and spins come from semilocal functionals, and a hybrid too can misplace such a shell."], "on DD-RSH-CAM": ["Our DFT code then relaxed the perfect cell and three of the defect's structures in DD-RSH-CAM, on the same lattice but without dispersion forces. The perfect cell's atoms hardly moved. The valence-band top and the gap of 0.70 eV are DD-RSH-CAM's by our DFT code for the crystal's own cell, whose atoms were relaxed likewise, but on a k-mesh and with its symmetry kept. That hardly changed the gap. DD-RSH-CAM's share of exact exchange falls from 100% at short range to 4% at long range, which is the inverse of the crystal's electronic permittivity, and is half way between at 0.4 Å.", "At each structure's end our DFT code searched for a lower electronic state, with the net spin free. The atoms were held in that search, so it can miss a state that is lower only once they have moved. For the states that count it found none more than 0.03 eV lower.", "With r²SCAN+rVV10, VASP also relaxed the states that are stable or nearly so in a larger supercell, of 95 atoms whose images lie 15.2 Å apart, and corrected them likewise. That changed their energies by −0.24 eV at +1, −0.34 eV at 0 and +0.14 eV at −2. In that cell they and the perfect crystal were last relaxed with four k-points in place of one, which by itself changed their energies by up to 0.24 eV, except that a state with a trapped or a widely spread carrier kept one, and takes that change from a state without it. DD-RSH-CAM wasn't run in that cell, and its energies at those charges are given the same changes. Any other charge takes the change of the nearest one that was repeated.", "The defect is neutral at every Fermi level, with no level found in the gap. No positive state was found to be stable in the gap. No negative state was found to be stable in the gap (though the crossing (0/−2) lies only 0.40 eV inside the conduction band).", "Counting from the valence-band top, the study from r²SCAN+rVV10's energies, in HSE06's gap of 0.8 eV, has no level in the gap.", "At a charge of 0, it has 6 Te at 2.68 to 2.74 Å, where Bi had 6 Te at 3.06 to 3.26 Å, and lies 0.3 Å off the site.", "In DD-RSH-CAM some of the charge is in a band at a charge of +1, so that state is left out.", "The defect's own relaxation in DD-RSH-CAM gained 0.03 eV at 0 and 0.02 eV at −2.", "Where Ir has a partly filled d or f shell, its levels are less sure, since its starting structures and spins come from semilocal functionals, and a hybrid too can misplace such a shell."]}, "run_times": ["HSE06 single point, with a search for lower states, in our DFT code (50 atoms): 452 s on 8 vCPUs (Intel Xeon).", "HSE06 relaxation, with a search for lower states, in our DFT code, 4 runs (50 atoms): 413 to 873 s each on 8 vCPUs (AMD EPYC, Intel Xeon).", "HSE06 band edges of the host in our DFT code, 2 runs (5 atoms): 8 to 10 s each on 16 vCPUs (AMD EPYC).", "HSE06 relaxation of the host's own cell in our DFT code (5 atoms): 56 s on 8 vCPUs (Intel Xeon).", "DD-RSH-CAM single point, with a search for lower states, in our DFT code (50 atoms): 494 s on 8 vCPUs (AMD EPYC).", "DD-RSH-CAM relaxation, with a search for lower states, in our DFT code, 4 runs (50 atoms): 234 to 1,675 s each on 8 vCPUs (AMD EPYC, Intel Xeon).", "DD-RSH-CAM band edges of the host in our DFT code (5 atoms): 10 s on 16 vCPUs (AMD EPYC).", "DD-RSH-CAM relaxation of the host's own cell in our DFT code (5 atoms): 15 s on 8 vCPUs (AMD EPYC).", "HSE06 single point of a reference in our DFT code, 2 runs (1 to 2 atoms): 16 to 69 s each on 8 vCPUs (AMD EPYC, Intel Xeon).", "r²SCAN+rVV10 single point, with a search for lower states, in our DFT code, 2 runs (50 atoms): 143 to 183 s each on 8 vCPUs (Intel Xeon).", "r²SCAN+rVV10 single point of a reference in our DFT code, 2 runs (1 to 2 atoms): 6 to 10 s each on 8 vCPUs (AMD EPYC, Intel Xeon)."]}